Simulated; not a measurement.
{"material": "amorphous SiO₂/largely crystalline HfO₂ with an oxide layer of 75% Mo and 25% Ge", "family": "dipole layers between amorphous silica and largely crystalline hafnia", "design": {"dopant": "Ge", "codopant": "Mo", "share": 75}, "added_cations_1e14_per_cm2": {"Ge": 1.81, "Mo": 5.44}, "method": "Learned potentials made this structure. NEP89 quenched the two films, and PET-MAD relaxed them, and then, with every mass set to 25 u, melted the middle of the stack at 5000 K, held it at 3200 K for 4.5 ps, cooled it to 1400 K in 9 ps and then to 100 K, and relaxed it. r²SCAN at 500 eV (PAW, Γ point, dipole correction) then relaxed it for up to 12 steps, towards 0.12 eV/Å. Atoms tagged 0 stayed where the potentials put them, and those tagged 2 moved as one body. The undoped stacks' and crystalline oxides' values were calculated beforehand in the DFT code, with the same PAW files. A threshold shift is the vacuum step of a blank, which is the same stack with a layer of HfO₂, less this stack's.", "check_against_measurements": "This method missed its check: for six elements, differences between mean shifts were 0.32 V off, where 0.25 was allowed and predicting no change gives 0.44. That supports a large change's direction, and not its size. The other quantities are unchecked. No measured shift was compared for Ge. No measured shift was compared for Mo.", "limits": "There is no silicon channel, gate metal or fixed charge, and the layer was put at the interface by hand. The potentials have no explicit long-range electrostatics. PET-MAD's energies favour large dipoles more than r²SCAN's do, so it probably exaggerates differences between layers. The slab's free faces can set its gap. The melt's height is fixed by an assumed volume for each oxide, which the added thickness mostly repeats.", "note": "This is one small glass. Its step scatters from glass to glass by 0.6 to 1.2 V, depending on the layer, so only the mean of many is a prediction. A state's shares are as the DFT code divides it among the atoms, and another division would give other shares.", "zero_of_the_shifts": "The blank only adds HfO₂ to HfO₂, which should shift nothing, yet its vacuum step lies 0.26 ± 0.05 V from that of the stack with no layer, for an unknown cause. So the zero of these shifts is unsure by about that much, and those from the blank were mostly more negative than the measured ones. This layer's mean shift is negative from the blank and positive from the stack with no layer, so the calculation doesn't show which way it moves a threshold.", "threshold_shift_of_all_cells_V": {"mean": -0.179, "standard_error": 0.084, "cells": 123, "mean_from_the_stack_with_no_layer": 0.086}, "r2SCAN": {"vacuum_step_hafnia_less_silica_eV": -1.384, "slab_gap_eV": 2.115, "highest_filled_state_shares": {"O": 0.95, "Si": 0.0, "Hf": 0.05, "Mo": 0.0, "Ge": 0.0}, "lowest_empty_state_shares": {"O": 0.38, "Si": 0.02, "Hf": 0.01, "Mo": 0.58, "Ge": 0.01}, "threshold_shift_V": 0.094, "largest_force_left_eV_per_angstrom": 0.088, "dopants": {"Ge": {"effective_coordination_number": 3.92, "oxygen_bond_angstrom": 1.751, "share_of_its_oxygens_on_Si": 0.12, "share_of_its_oxygens_on_Hf": 0.62}, "Mo": {"effective_coordination_number": 4.02, "oxygen_bond_angstrom": 1.794, "share_of_its_oxygens_on_Si": 0.18, "share_of_its_oxygens_on_Hf": 0.5}}, "Si_O_Si_bridges": 44, "oxygens_on_one_Si": 8, "O_O_bonds": 0}, "structure_from_the_learned_potentials": {"cell_angstrom": [10.5, 10.5, 31.0], "elements": "O Si O Si O O O Si Si Si Si O O O O O O O Si O O O O O O O O Si Si O O O Si Si Si Si O O O O O Si O Si Si O O Si O O O Si Si Si O O Si O O O O O O O O O O Si Si O O Si O O O Hf Hf O O O O Hf Hf O O Hf O O O Hf Hf O Hf O O O O O O Hf Hf Hf O Hf Hf O O O O O O O O O Hf Hf Hf O O O O Hf Hf O O O Hf O O Hf O Hf Hf O Hf O O O O Hf O O O O O O O Mo O Mo O O O O O Ge O Ge O O O O O O O O Mo Mo Mo O O Mo O O", "tags": "000111001000100001110011001000101100001100001110000111111100111110111110122111221122221221111121112222111211111111122221222222111121212122122222111111111111111111111111111111", "positions_angstrom": [[5.39, 8.342, 6.099], [2.246, 3.444, 6.183], [2.34, 6.485, 8.167], [2.063, 9.97, 12.967], [9.049, 5.158, 10.871], [8.513, 5.256, 13.722], [1.194, 2.421, 5.466], [0.856, 8.887, 6.682], [7.722, 4.443, 10.318], [4.861, 2.137, 6.798], [2.404, 6.354, 6.538], [0.125, 1.775, 7.791], [9.76, 9.159, 10.757], [1.341, 10.381, 6.244], [5.27, 7.155, 8.415], [6.27, 3.005, 6.81], [5.158, 4.375, 8.658], [2.971, 3.804, 9.999], [0.829, 1.888, 11.583], [9.152, 9.335, 13.458], [3.773, 2.955, 5.891], [7.704, 4.504, 8.693], [9.73, 2.031, 11.733], [3.887, 4.748, 12.24], [3.962, 6.274, 6.169], [1.108, 8.76, 8.279], [2.552, 7.888, 10.359], [6.443, 4.4, 7.662], [5.823, 9.786, 6.713], [7.312, 9.922, 6.124], [7.324, 1.524, 12.858], [1.628, 7.661, 5.943], [5.382, 4.138, 11.946], [8.172, 1.642, 11.497], [0.986, 2.712, 8.771], [5.941, 8.342, 9.27], [6.418, 5.698, 6.67], [5.719, 9.681, 8.342], [3.3, 9.904, 11.913], [1.116, 8.688, 12.706], [4.353, 1.982, 8.349], [0.433, 1.247, 6.287], [5.031, 0.62, 6.239], [8.786, 10.09, 6.677], [10.048, 8.628, 12.283], [5.132, 8.494, 10.645], [3.82, 7.535, 12.698], [1.553, 7.498, 9.181], [9.752, 8.802, 6.414], [9.444, 0.815, 5.825], [1.853, 4.984, 5.848], [2.514, 4.276, 11.495], [0.045, 5.287, 10.281], [9.857, 6.204, 13.748], [1.117, 0.681, 12.562], [1.74, 3.067, 12.231], [3.693, 8.434, 11.352], [5.086, 2.871, 10.922], [0.121, 3.906, 9.418], [8.699, 10.322, 8.292], [7.532, 8.33, 9.608], [6.43, 5.08, 11.113], [6.103, 3.894, 13.416], [0.178, 6.709, 9.531], [1.294, 1.706, 10.034], [2.088, 3.343, 7.782], [1.341, 5.366, 11.28], [8.514, 9.638, 9.779], [4.384, 3.191, 9.462], [7.672, 2.875, 10.614], [5.625, 9.511, 14.214], [5.295, 6.881, 6.813], [8.632, 0.807, 21.581], [7.712, 0.551, 25.53], [7.383, 9.301, 23.717], [4.635, 6.047, 21.389], [6.246, 0.887, 14.346], [8.736, 7.394, 21.383], [10.152, 0.556, 25.48], [4.855, 9.308, 23.521], [7.631, 8.336, 15.974], [10.028, 6.033, 21.47], [1.021, 4.051, 24.006], [2.461, 4.05, 25.532], [4.902, 7.556, 25.479], [8.857, 5.802, 25.106], [5.671, 5.583, 19.857], [7.711, 4.051, 25.534], [2.134, 2.301, 23.718], [9.714, 2.479, 21.315], [2.961, 1.327, 15.438], [5.02, 10.26, 19.448], [7.037, 4.142, 20.203], [10.132, 9.68, 16.651], [2.462, 0.55, 25.532], [7.038, 5.093, 15.926], [9.392, 7.282, 17.63], [0.799, 0.318, 21.915], [7.384, 2.303, 23.719], [3.606, 5.801, 25.107], [3.607, 9.3, 25.106], [6.271, 4.053, 24.007], [3.751, 8.716, 17.511], [5.287, 9.272, 21.347], [7.156, 0.859, 19.93], [2.134, 9.301, 23.718], [5.961, 4.014, 21.942], [3.612, 0.149, 21.66], [8.748, 4.376, 21.405], [0.833, 3.974, 21.694], [0.545, 5.134, 14.029], [5.996, 7.452, 21.964], [9.803, 7.022, 12.368], [0.895, 7.693, 21.849], [4.582, 2.166, 21.447], [1.02, 0.552, 24.006], [8.857, 2.302, 25.108], [10.152, 4.057, 25.476], [10.106, 2.308, 23.522], [5.824, 2.477, 19.888], [7.712, 7.551, 25.531], [1.021, 7.552, 24.004], [8.857, 9.301, 25.106], [2.461, 7.55, 25.53], [10.105, 9.311, 23.52], [10.105, 5.81, 23.521], [2.089, 9.428, 21.246], [4.413, 7.088, 15.48], [6.019, 0.732, 21.871], [9.208, 9.357, 21.411], [2.134, 5.8, 23.717], [0.372, 0.432, 18.299], [6.271, 7.552, 24.006], [4.504, 1.759, 14.292], [6.27, 0.551, 24.005], [2.242, 4.387, 18.803], [7.384, 5.801, 23.72], [10.152, 7.556, 25.477], [3.678, 7.907, 21.034], [3.606, 2.3, 25.108], [4.856, 2.307, 23.523], [4.901, 4.056, 25.479], [4.902, 0.553, 25.478], [4.855, 5.81, 23.522], [8.118, 0.269, 15.31], [2.487, 10.171, 14.496], [2.1, 0.725, 17.268], [2.071, 3.427, 20.164], [8.344, 2.517, 19.806], [7.479, 4.086, 14.682], [7.252, 9.417, 20.592], [2.136, 9.977, 19.321], [0.122, 4.797, 16.763], [3.423, 4.13, 21.331], [8.144, 4.969, 18.544], [0.317, 3.877, 15.245], [0.171, 5.787, 19.548], [8.182, 1.403, 16.68], [3.167, 2.04, 19.91], [9.186, 3.217, 15.046], [4.478, 0.749, 16.786], [1.625, 2.796, 15.273], [7.343, 0.636, 17.977], [6.42, 6.799, 13.641], [9.886, 7.304, 14.938], [7.847, 0.302, 10.666], [3.723, 10.258, 18.128], [9.069, 8.964, 15.394], [5.084, 7.744, 14.082], [9.753, 1.785, 17.292], [6.964, 2.42, 15.728], [9.679, 5.687, 18.059], [10.014, 9.764, 19.667], [0.564, 2.204, 19.766]]}, "structure_after_r2SCAN": {"cell_angstrom": [10.5, 10.5, 31.0], "elements": "O Si O Si O O O Si Si Si Si O O O O O O O Si O O O O O O O O Si Si O O O Si Si Si Si O O O O O Si O Si Si O O Si O O O Si Si Si O O Si O O O O O O O O O O Si Si O O Si O O O Hf Hf O O O O Hf Hf O O Hf O O O Hf Hf O Hf O O O O O O Hf Hf Hf O Hf Hf O O O O O O O O O Hf Hf Hf O O O O Hf Hf O O O Hf O O Hf O Hf Hf O Hf O O O O Hf O O O O O O O Mo O Mo O O O O O Ge O Ge O O O O O O O O Mo Mo Mo O O Mo O O", "tags": "000111001000100001110011001000101100001100001110000111111100111110111110122111221122221221111121112222111211111111122221222222111121212122122222111111111111111111111111111111", "positions_angstrom": [[5.39, 8.342, 6.099], [2.246, 3.444, 6.183], [2.34, 6.485, 8.167], [1.994, 9.895, 12.972], [9.035, 5.14, 10.839], [8.451, 4.978, 13.492], [1.194, 2.421, 5.466], [0.856, 8.887, 6.682], [7.71, 4.415, 10.313], [4.861, 2.137, 6.798], [2.404, 6.354, 6.538], [0.125, 1.775, 7.791], [9.735, 9.093, 10.762], [1.341, 10.381, 6.244], [5.27, 7.155, 8.415], [6.27, 3.005, 6.81], [5.158, 4.375, 8.658], [2.969, 3.79, 10.0], [0.824, 1.852, 11.571], [9.057, 9.186, 13.444], [3.773, 2.955, 5.891], [7.704, 4.504, 8.693], [9.728, 2.029, 11.72], [3.873, 4.702, 12.244], [3.962, 6.274, 6.169], [1.108, 8.76, 8.279], [2.552, 7.863, 10.366], [6.443, 4.4, 7.662], [5.823, 9.786, 6.713], [7.312, 9.922, 6.124], [7.324, 1.573, 12.856], [1.628, 7.661, 5.943], [5.362, 4.087, 11.952], [8.175, 1.638, 11.486], [0.986, 2.712, 8.771], [5.941, 8.342, 9.27], [6.418, 5.698, 6.67], [5.719, 9.681, 8.342], [3.269, 9.826, 11.965], [1.056, 8.611, 12.707], [4.353, 1.982, 8.349], [0.433, 1.247, 6.287], [5.031, 0.62, 6.239], [8.786, 10.09, 6.677], [9.996, 8.521, 12.279], [5.129, 8.509, 10.64], [3.89, 7.436, 12.671], [1.553, 7.498, 9.181], [9.752, 8.802, 6.414], [9.444, 0.815, 5.825], [1.853, 4.984, 5.848], [2.502, 4.239, 11.501], [0.039, 5.278, 10.285], [9.713, 6.012, 13.681], [1.077, 0.607, 12.508], [1.746, 3.013, 12.233], [3.701, 8.385, 11.368], [5.075, 2.829, 10.914], [0.121, 3.906, 9.418], [8.699, 10.322, 8.292], [7.529, 8.32, 9.594], [6.416, 5.023, 11.123], [6.022, 3.801, 13.433], [0.187, 6.702, 9.542], [1.297, 1.696, 10.022], [2.088, 3.343, 7.782], [1.321, 5.322, 11.303], [8.514, 9.62, 9.778], [4.382, 3.187, 9.459], [7.671, 2.84, 10.567], [5.517, 9.456, 14.061], [5.295, 6.881, 6.813], [8.166, 0.368, 21.575], [7.227, 0.098, 25.505], [6.898, 8.848, 23.691], [4.166, 5.602, 21.357], [6.121, 0.814, 14.227], [8.267, 6.98, 21.417], [9.667, 0.103, 25.454], [4.37, 8.854, 23.495], [7.244, 8.124, 15.754], [9.538, 5.613, 21.436], [0.536, 3.598, 23.98], [1.976, 3.597, 25.507], [4.417, 7.103, 25.453], [8.372, 5.348, 25.08], [5.188, 5.115, 19.827], [7.226, 3.598, 25.509], [1.649, 1.848, 23.692], [9.243, 2.042, 21.292], [2.8, 1.181, 15.549], [4.596, 9.778, 19.423], [6.563, 3.682, 20.167], [9.743, 9.328, 16.682], [1.976, 0.097, 25.506], [7.368, 4.909, 15.863], [8.685, 6.922, 17.635], [0.327, -0.163, 21.889], [6.899, 1.849, 23.693], [3.121, 5.347, 25.081], [3.122, 8.846, 25.08], [5.786, 3.6, 23.981], [3.339, 8.41, 17.309], [4.842, 8.818, 21.319], [6.712, 0.403, 19.892], [1.648, 8.848, 23.692], [5.486, 3.55, 21.91], [3.151, -0.308, 21.62], [8.271, 3.947, 21.362], [0.352, 3.547, 21.683], [0.441, 5.016, 14.059], [5.526, 6.994, 21.931], [9.789, 6.913, 12.358], [0.424, 7.248, 21.814], [4.129, 1.714, 21.418], [0.535, 0.098, 23.981], [8.372, 1.849, 25.082], [9.667, 3.603, 25.45], [9.621, 1.855, 23.496], [5.37, 2.01, 19.864], [7.227, 7.098, 25.506], [0.536, 7.098, 23.978], [8.372, 8.848, 25.081], [1.976, 7.097, 25.504], [9.62, 8.857, 23.494], [9.62, 5.357, 23.495], [1.641, 8.974, 21.202], [4.767, 6.759, 15.322], [5.554, 0.277, 21.84], [8.785, 8.938, 21.387], [1.649, 5.347, 23.692], [0.011, 0.059, 18.306], [5.786, 7.098, 23.98], [4.363, 1.621, 14.424], [5.785, 0.098, 23.98], [1.731, 4.014, 18.848], [6.899, 5.347, 23.694], [9.667, 7.103, 25.451], [3.212, 7.46, 20.995], [3.121, 1.847, 25.082], [4.371, 1.854, 23.498], [4.416, 3.602, 25.453], [4.417, 0.1, 25.452], [4.37, 5.357, 23.496], [7.849, 0.054, 15.264], [2.346, 10.086, 14.517], [1.73, 0.398, 17.251], [1.612, 3.015, 20.189], [7.898, 2.057, 19.785], [7.523, 3.83, 14.597], [6.82, 8.977, 20.564], [1.731, 9.543, 19.267], [-0.268, 4.583, 16.736], [2.941, 3.708, 21.359], [7.633, 4.464, 18.498], [0.206, 3.743, 15.255], [-0.434, 5.431, 19.47], [7.846, 1.096, 16.713], [2.715, 1.633, 19.893], [9.174, 2.941, 14.841], [4.152, 0.526, 16.953], [1.548, 2.722, 15.402], [6.937, 0.27, 17.914], [6.632, 6.869, 13.296], [9.547, 7.051, 14.917], [7.858, 0.276, 10.687], [3.307, 9.88, 18.095], [8.756, 8.719, 15.321], [5.262, 7.615, 13.961], [9.416, 1.457, 17.309], [6.832, 2.254, 15.713], [9.086, 5.331, 17.977], [9.603, 9.371, 19.642], [0.127, 1.77, 19.783]]}, "run_times": ["melt and quench of 2 cells with the learned potential PET-MAD, 64 runs (174 atoms): 3,781 to 7,024 s each on 4 vCPUs (AMD EPYC, Intel Xeon).", "r²SCAN relaxation, 128 runs (174 atoms): 132 to 1,080 s each on 16 vCPUs (AMD EPYC, Intel Xeon).", "HSE06 single point, 3 runs (174 atoms): 662 to 1,084 s each on 16 vCPUs (AMD EPYC, Intel Xeon)."]}